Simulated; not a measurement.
{"formula": "AgCrGeS3", "space_group": "Cmcm", "property": "magnetocrystalline anisotropy and orbital moments", "method": {"name": "r²SCAN with spin–orbit coupling, in the projected form, by second variation, without the spins' canting", "program": "dft", "known_error": "On insulators with first-row d³ or high-spin d⁵ ions in our tests, it missed the measured anisotropy by up to 0.35 meV per magnetic atom. On eight of those in the DFT code, second variation missed by up to 0.13 meV, which was half of that crystal's measured value, and gave the wrong sign for one with a tiny anisotropy. r²SCAN has no unique form for spins that can tilt. On 60 random magnets with small cells, in the DFT code but with older PAW data and coarser k-meshes, the spin–orbit part in its multicollinear form, which we trust less, differed from the projected form's by a median of 21%, and had the other sign for 6."}, "notes": ["The anisotropy is for 0 K, and includes the dipolar energy. We haven't tested the orbital moments against measurements.", "An element's sites are numbered as they come in the structure.", "The remaining notes are on the crystal's structure and ground state.", "r²SCAN can choose the wrong magnetic order, or give one to a crystal that really has none."], "caution": "The crystal's structure or ground state is in some doubt; see the notes after the results.", "structure": {"cell": {"a": 3.492, "b": 14.06, "c": 9.545}, "sites": [["Ag", "4c", 0, 0.3126, 0.25], ["Cr", "4a", 0, 0, 0], ["Ge", "4c", 0, 0.6582, 0.25], ["S", "4c", 0, 0.0411, 0.25], ["S", "8f", 0, 0.3838, 0.0173]], "relaxed_in": "r²SCAN", "starting_structure": "a calculated one from the Open Quantum Materials Database"}, "values": {"anisotropy_constant_MJ_per_m3": 0.076, "anisotropy_energy_meV_per_magnetic_atom": 0.056, "easy_axis": "a", "hard_axis": "c", "direction_is_clear_of_the_known_error": false, "orbital_moments_μB": {"spins along a": {"Cr": -0.02}, "spins along b": {"Cr": -0.019}}}, "ground_state": {"method": "r²SCAN", "program": "dft", "energy_above_hull_meV_per_atom": 70, "magnetic_order": "antiferromagnetic"}, "notes_on_the_results": {"notes": ["In the calculated order, spins are parallel out to 3.49 Å, and opposed in all of the Cr–Cr pairs at 4.77 Å and in all at 5.91 Å. The real crystal's pattern can be another.", "Spin–orbit coupling is added to the collinear state by second variation. In r²SCAN the spin moments within atomic spheres are Cr ±2.70, S2 ±0.04 μB. Without spin–orbit coupling, and on a rough k-mesh, the gap is about 1.0 eV.", "The easiest direction comes out as a. Spins along b cost 0.056 meV per magnetic atom more, and along c, the hardest, 0.081. The barrier between the first two is K = 0.076 MJ/m³, to within about 0.001 from the k-points and their smearing. In our tests on insulators semilocal functionals have missed by as much as this K, so which direction is easiest is in some doubt.", "In meV per magnetic atom, the energy along b less that along a is made of +0.0286 from spin–orbit coupling in second variation and +0.0271 from the dipolar fields between the atoms (without a sample's shape). Half the change in each element's spin–orbit energy is Ag −0.0030, Cr +0.0185, Ge +0.0108, S +0.0028. That splits what two elements cause together equally between them, and would add up to the first part if second order were exact.", "Orbital moments are means over a site's atoms, projected on orthogonalised (Löwdin) atomic orbitals, in second variation, and positive where parallel to the atom's spin.", "The dipolar part is summed over the spin density of the run without spin–orbit coupling. It leaves out each atom's field on itself, taking an atom to be all the points that lie nearest to it. With touching spheres as the atoms, it would be +0.0260 meV per magnetic atom, in place of +0.0271.", "In its projected form, r²SCAN sees the spin density only along the direction that is being tested, so a tilt of the spins away from that direction has no exchange field. Symmetry lets the spins cant when they lie along some of these directions. The projected form leaves out the energy of that canting, which can exceed the whole anisotropy, and reverse its sign. Second variation in the multicollinear form, which includes canting but can also give an ion a false anisotropy, above all one of spin ½, would make the whole energy along b less that along a +0.050 meV per magnetic atom, in place of +0.056.", "The finest k-mesh has 648 points, with a smearing of 0.05 eV. The directions are compared by their free energies at that smearing. The PAW data and the cutoff, of 528 eV, are the defaults of the DFT code.", "The remaining notes are on the crystal's structure and ground state.", "In rougher runs, whose k-points may differ, another magnetic order lies only 2.2 meV per Cr above the one that is given, and has a gap in r²SCAN that is about 0.4 eV narrower.", "Without a U, the gap in r²SCAN of a compound with moments on an open d shell can be several times too narrow."]}, "run_times": {"this_property": ["r²SCAN single point (12 atoms, 81 k-points, spin-polarised): 17 s on 4 vCPUs (Intel Xeon).", "NumPy and SciPy, dipolar sum over the spin density: 6 s on 4 vCPUs (Intel Xeon).", "r²SCAN single point with force-theorem magnetic anisotropy, continued from the converged state, 2 runs (12 atoms, 81 k-points, 648-point k-mesh for the non-self-consistent bands, spin-polarised): 2.8 to 3.1 min each on 4 vCPUs (Intel Xeon).", "Together these used 25 vCPU-minutes."]}}